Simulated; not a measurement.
{"formula": "Ni2MnSn", "space_group": "Fm-3m", "property": "relaxed structure and ground state", "method": {"name": "vdW-DF-cx", "program": "VASP 6.6.1", "in_general": "The crystal is relaxed with density functional theory in VASP, a plane-wave PAW code, using vdW-DF-cx, a nonlocal van der Waals functional, with spin. DFT starts from a learned potential's guess (PET-MAD or PET-OMat) where that lies near the starting structure, and from the starting structure too where the guess goes far. A few collinear magnetic orders are tried wherever a moment survives, and the relaxation keeps the starting symmetry unless such an order lowers it. All this is at 0 K, for perfectly ordered crystals, without zero-point energy, spin–orbit coupling or a Hubbard U. VASP gives the energies, forces and stresses, and our own optimiser moves the atoms and the cell, with the stress corrected for the finite cutoff.", "caveats": ["This functional's exchange is a GGA's, which makes a magnetic insulator's gap far too narrow, or closes it. In our test rev-vdW-DF2 gave NiCl₂ 1.0 eV, where HSE06 gave 4.2."]}, "notes": ["This functional's exchange is a GGA's, which makes a magnetic insulator's gap far too narrow, or closes it. In our test rev-vdW-DF2 gave NiCl₂ 1.0 eV, where HSE06 gave 4.2."], "structure": {"cell": {"a": 5.98}, "sites": [["Ni", "8c", 0.25, 0.25, 0.25], ["Mn", "4a", 0, 0, 0], ["Sn", "4b", 0.5, 0.5, 0.5]], "relaxed_in": "vdW-DF-cx", "starting_structure": "a measured one from the Crystallography Open Database", "before_relaxation": {"space_group": "Fm-3m", "cell": {"a": 6.06}, "sites": [["Ni", "8c", 0.25, 0.25, 0.25], ["Mn", "4a", 0, 0, 0], ["Sn", "4b", 0.5, 0.5, 0.5]]}}, "values": {"volume_Å3_per_atom": 13.36, "density_g_per_cm3": 9.04, "formation_energy_eV_per_atom": -0.172, "band_gap_eV": 0.0, "magnetic_order": "ferromagnetic", "net_spin_moment_μB_per_formula_unit": 4.03, "largest_atomic_spin_moment_μB": 3.47}, "measured": ["Measured at an unlisted temperature: a = 6.060 Å (Physica Status Solidi, Sectio A: Applied Research 76, K117, 1983; COD 1537755). The relaxed volume is 3.9% smaller."], "notes_on_the_results": {"notes": ["Relaxed Ni₂MnSn: space group Fm-3m, 4 atoms in the primitive cell, 13.36 Å³ per atom, 9.04 g/cm³", "Neighbours: Ni has 4 Mn at 2.59 Å, 4 Sn at 2.59 Å and 6 Ni at 2.99 Å. Mn has 8 Ni at 2.59 Å and 6 Sn at 2.99 Å. Sn has 8 Ni at 2.59 Å and 6 Mn at 2.99 Å.", "Formation energy: −0.172 eV per atom, from ferromagnetic fcc Ni (space group Fm-3m), antiferromagnetic fcc Mn (space group Fm-3m, not its usual form) and white Sn (space group I4_1/amd; vdW-DF-cx puts this form 56 meV per atom lower than grey Sn).", "Magnetism: ferromagnetic, with a net moment of 4.03 μB per formula unit (μ₀M = 0.878 T). The moments within atomic spheres, whose radii are about 0.4 of each atom's shortest bond and so grow with it, are Ni 0.24, Mn 3.47 μB.", "This is the lowest state found from five collinear starts. On the structure relaxed from parallel spins, rougher runs with fewer k-points give the states these energies in meV per Mn, by the share of Mn–Mn pairs that are opposed: parallel, 0; 1/4 at 4.23 Å and half at 5.98 Å, +54; 2/3 at 4.23 Å and 1/3 at 5.98 Å, +64; half at 4.23 Å and all at 5.98 Å, +73. With each relaxed and with the full k-points, the best other state of short period lies 66 meV per Mn higher. An order that turns over less often, as with two layers up and two down, or unevenly, as with one spin in four, lies closer to parallel spins, at +54 meV per Mn in the rougher runs, but isn't counted as the best other state. The list leaves out further states, from +87 up.", "Band gap (vdW-DF-cx): none, so it is a metal. The density of states at the Fermi level, averaged over about 0.1 eV, is 0.63 per eV per atom. Its spin polarisation is 28%, in favour of the minority spin."]}, "run_times": {"this_calculation": ["VASP, vdW-DF-cx single point, 6 runs (spin-polarised): from 27 s (4 atoms, 432 k-points, light settings) to 5.2 min (8 atoms, 500 k-points) on 16 vCPUs, summing to 11 min.", "VASP, vdW-DF-cx single point, 2 runs (16 atoms, 128 k-points, spin-polarised, light settings): 3.7 to 5.2 min each on 32 vCPUs (AMD EPYC).", "The learned potential PET-OMat, finite-difference Hessian to precondition DFT's relaxation, 3 runs: from 8 s (4 atoms) to 11 s (8 atoms) on 4 vCPUs (AMD EPYC), summing to 29 s.", "VASP, vdW-DF-cx relaxation, 3 runs (spin-polarised): from 2.6 min (4 atoms, 7×7×7 k-mesh, 3 steps) to 7.0 min (8 atoms, 196 k-points, 4 steps) on 16 vCPUs, summing to 14 min.", "VASP, vdW-DF-cx single point with band energies (4 atoms, 13×13×13 k-mesh, bands at 83 k-points, spin-polarised): 1.7 min on 16 vCPUs (Intel Xeon).", "Together these used 12 vCPU-hours."]}}